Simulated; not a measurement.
{"formula": "ScTe5", "space_group": "Cm", "property": "electric field gradients and quadrupole couplings", "method": {"name": "r²SCAN+rVV10", "program": "dft", "known_error": "In our tests on 74 crystals, 83 quadrupole couplings of various elements lay typically 10% from the measured ones, and within 25% four times in five, though small ones can be far off."}, "notes": ["The gradients are for atoms at rest. Vzz is the tensor's principal value of largest size. A coupling is the size of eQVzz/h, for the isotope's tabulated quadrupole moment Q (Stone, IAEA, INDC(NDS)-0833, 2021). A site's number counts its element's sites in the structure's order.", "Spin–orbit coupling is left out, which can move the gradients at and beside Te. In our tests it moved some heavy elements' by next to nothing, and Bi's in Bi₂Se₃ by over half."], "caution": "Some of these results are doubtful; see the notes after them.", "structure": {"cell": {"a": 11.163, "b": 3.827, "c": 8.645, "beta": 100.34}, "sites": [["Sc", "2a", 0, 0, 0], ["Te", "2a", 0.1186, 0, 0.7077], ["Te", "2a", 0.3823, 0, 0.7503], ["Te", "2a", 0.4609, 0, 0.26], ["Te", "2a", 0.7055, 0, 0.3718], ["Te", "2a", 0.7103, 0, 0.0461]], "relaxed_in": "r²SCAN+rVV10", "starting_structure": "a calculated one from the Alexandria database"}, "values": {"sites": {"Sc": {"Vzz_1e21_V_per_m2": 1.03, "asymmetry": 0.97, "Vzz_axis": "at 41° to its shortest bond (to Te)", "isotope": "45Sc", "quadrupole_coupling_size_MHz": 5.48, "highest_NQR_line_MHz": 1.06}, "Te1": {"Vzz_1e21_V_per_m2": 45.8, "asymmetry": 0.78}, "Te2": {"Vzz_1e21_V_per_m2": 54.2, "asymmetry": 0.44}, "Te3": {"Vzz_1e21_V_per_m2": 63.9, "asymmetry": 0.21}, "Te4": {"Vzz_1e21_V_per_m2": -48.3, "asymmetry": 0.28}, "Te5": {"Vzz_1e21_V_per_m2": 61.8, "asymmetry": 0.05}}}, "ground_state": {"method": "r²SCAN+rVV10", "program": "dft", "energy_above_hull_meV_per_atom": 100, "magnetic_order": "none"}, "notes_on_the_results": {"notes": ["At Te1, Te2, Te3, Te4 and Te5, a coarser mesh of k-points may change the gradient by up to a quarter, or by 0.04 × 10²¹ V/m² where it is small.", "Where the asymmetry is near 1, Vzz's sign and axis say little.", "The remaining notes are on the crystal's structure and ground state.", "Another structure of this formula, one from Alexandria in space group Cmcm, lies 40 meV per atom below the crystal."]}, "run_times": {"this_property": ["r²SCAN+rVV10 single point with electric field gradients, 2 runs (6 atoms): 22 s (1,152 k-points) and 45 s (2,400 k-points) on 16 vCPUs (AMD EPYC)."]}}